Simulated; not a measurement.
{"formula": "Li8TiO6", "space_group": "P6_3cm", "property": "spin–orbit splittings at the band edges", "method": {"name": "r²SCAN with spin–orbit coupling", "program": "dft", "known_error": "In our tests on 11 semiconductors with no atom heavier than tellurium, r²SCAN's split-off energies were typically 5% under the measured ones (in Carrier and Wei, arXiv:cond-mat/0403409), while its gaps are usually too narrow, and its spin splittings have had only one test against measurement (Sakano et al., arXiv:1205.3005)."}, "notes": ["The bands, and so the gap, were made self-consistent with spin–orbit coupling, with no atom moved.", "The remaining notes are on the crystal's structure and ground state.", "In a wide-gap oxide of Ti, V, Nb, Ta, Mo or W, the gap in r²SCAN is typically 0 to 15% below the measured edge of absorption, by our tests."], "structure": {"cell": {"a": 5.523, "c": 10.72}, "sites": [["Li", "4b", "1/3", "2/3", 0], ["Li", "6c", 0.3148, 0, 0.1385], ["Li", "6c", 0.4005, 0, 0.7784], ["Ti", "2a", 0, 0, 0.4099], ["O", "2a", 0, 0, 0.238], ["O", "4b", "1/3", "2/3", 0.1908], ["O", "6c", 0.3142, 0, 0.9571]], "relaxed_in": "r²SCAN", "starting_structure": "a calculated one from the Materials Project"}, "values": {"r²SCAN_gap_without_the_coupling_eV": 4.63, "r²SCAN_gap_with_the_coupling_eV": 4.62, "valence_top_at": "Γ", "conduction_bottom_at": "M", "valence_spin_splitting_meV": 0, "valence_spin_splitting_coefficient_α_eV_Å": "under 0.05", "conduction_spin_splitting_meV": 0, "conduction_spin_splitting_coefficient_α_eV_Å": "under 0.05"}, "ground_state": {"method": "r²SCAN", "program": "dft", "energy_above_hull_meV_per_atom": 9, "magnetic_order": "none"}, "notes_on_the_results": {"notes": ["Without the coupling, neither edge is a threefold level that lies clear of the other bands, so no split-off energy is given.", "Spins at the valence edge: the band's two branches lie within 1 meV of each other. Near Γ they have no splitting that is linear in k, or one with a coefficient under 0.05 eV Å.", "Spins at the conduction edge: the band's two branches lie within 1 meV of each other. Near M they have no splitting that is linear in k, or one with a coefficient under 0.05 eV Å. The fit gives about 0.005, which is too small to be resolved here."]}, "run_times": {"this_property": ["r²SCAN+SOC single point with band energies (30 atoms, 48 k-points, with a search for the band edges over many further k-points): 55 s on 16 vCPUs (Intel Xeon)."]}}